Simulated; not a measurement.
{"formula": "ZnInAsTe", "space_group": "R3m", "property": "point defect", "of": {"defect": "F on Te's site"}, "method": {"name": "r²SCAN+rVV10 supercell at one k-point, searched from several starting structures in PBEsol, corrected for its size, and set against HSE06's band edges", "program": "VASP 6.6.1, with our DFT code for the band edges and the permittivity, and pydefect 0.10.1 for the correction", "known_error": "Twenty donors' levels were 0.15 eV from measured ones on average, but the seven deeper than 0.1 eV were 0.4 off and the worst 1.4; formation energies were 0.5 eV off for Schottky and Frenkel pairs, nearly all in halides, and a like calculation of neutral oxygen vacancies was 0.8 eV off."}, "notes": ["Charges from +1 to −3 were calculated, in a supercell of 48 atoms whose images lie 11.4 Å apart. There, at one mean-value k-point, away from Γ, VASP relaxed 20 defect structures with PBEsol, and then, with r²SCAN+rVV10, the best at each charge that the defect held. A relaxation stops, often at its first step in the second functional, once it is predicted to gain under 4 meV more in the first or 8 meV in the second, and that gain is counted. One that runs out of steps may have up to 50 meV left. The size correction (after Kumagai and Oba) uses a static permittivity of 12.9.", "F₂ is taken as no richer than at 1000 K and 1 bar, and all else is at 0 K.", "The remaining notes are on the crystal's structure and ground state.", "Without spin–orbit coupling, a narrow gap in r²SCAN+rVV10 of a compound of Sb, Te, Hg or Tl can be too wide as well as too narrow.", "With spin–orbit coupling a gap in r²SCAN+rVV10 is usually too narrow, so it needn't be nearer the real one than the gap without."], "caution": "Some of these results are doubtful; see the notes after them.", "structure": {"cell": {"a": 4.303, "c": 21.095}, "sites": [["Zn", "3a", 0, 0, 0], ["In", "3a", 0, 0, 0.4875], ["As", "3a", 0, 0, 0.1149], ["Te", "3a", 0, 0, 0.6227]], "relaxed_in": "r²SCAN+rVV10", "starting_structure": "a calculated one, made by putting other elements into a structure from the Materials Project or the Crystallography Open Database and relaxing it with the learned potential PET-OMat"}, "values": {"host_band_gap_eV": 1.01, "stable_charges": [1, -1], "further_charges_may_be_stable": true, "transition_levels": [{"charges": "+1/-1", "above_valence_band_eV": 0.97, "below_conduction_band_eV": 0.04}], "formation_energy_with_fermi_level_at_valence_band_top_eV": {"+1": 0.83, "-1": 2.77}, "formation_energy_with_fermi_level_in_mid_gap_eV": 1.34, "growth_for_these_energies": {"favours_the_defect": "most", "chemical_potentials_from_elements_at_0_K_eV": {"F": -3.93, "Te": -1.07}, "in_equilibrium_with": ["the phases into which the crystal would decompose, in its place", "elemental Zn", "solid ZnTe from the Materials Project", "solid ZnF₂ from the Materials Project"]}}, "ground_state": {"method": "r²SCAN+rVV10", "program": "our DFT code", "energy_above_hull_meV_per_atom": 10, "magnetic_order": "none"}, "notes_on_the_results": {"notes": ["Aligned by the mean electrostatic potential, HSE06's valence-band top lies 0.20 eV below r²SCAN+rVV10's, and its conduction-band bottom 0.16 eV above r²SCAN+rVV10's, whose gap is 0.66 eV with the supercell's settings. These values leave out spin–orbit coupling, which narrows the ground state's gap by 0.19 eV. Unless it is said below, a deep level stays put while those edges move, so its depth changes by that edge's shift.", "The level (+1/−1) takes more than one electron at once, but there the charge 0 lies 0.04 eV higher by a hydrogen-like estimate, so near that a negative U isn't shown.", "At a charge of +1, it has 1 Zn at 2.02 Å and 1 In at 2.23 Å, where Te had 3 Zn at 2.65 Å and 1 In at 2.85 Å (of which 2 Zn are now 3.64 to 3.85 Å away), and lies 0.9 Å off the site. At a charge of −1, it has 2 Zn at 2.06 Å and 1 In at 2.65 Å, where Te had 3 Zn at 2.65 Å and 1 In at 2.85 Å (of which 1 Zn is now 3.34 Å away), and lies 1.1 Å off the site, and one In atom has moved 1.3 Å towards the defect's site.", "These energies put the crystal 10 meV per atom above its competing phases of other formulas, which is within the functional's error, so it is taken as level with them, which narrows the chemical potentials' range or fixes them.", "With the Fermi level at the valence-band top, the formation energy is 4.86 eV at a charge of −2 and 6.48 eV at −3. By these runs those charges are never stable, and in a larger cell the defect may not keep them.", "The level (+1/−1) lies so near the conduction-band bottom that the charge −1 may not be stable. Only the nearest neighbours are listed, so longer bonds may be left out."]}, "run_times": {"this_property": ["Our DFT code, r²SCAN single point, 2 runs (4 atoms): 5 s (108 k-points) and 6 s (392 k-points) on 4 vCPUs.", "Our DFT code, r²SCAN single point with band energies, 5 runs (4 atoms, 196 k-points): from 7 s (bands at 4 k-points) to 19 s (bands at 150 k-points) on 4 vCPUs, summing to 52 s.", "Our DFT code, HSE06 single point with band energies (4 atoms, 196 k-points, bands at 2 k-points): 53 s on 16 vCPUs (AMD EPYC).", "Our DFT code, r²SCAN DFPT Γ-point phonons, permittivity and Born charges with their ground state (4 atoms, 392 k-points, further k-points of its own for the field's response): 73 s on 16 vCPUs (AMD EPYC).", "pydefect, finite-size charge corrections, 24 runs: 2 to 3 s each on 4 vCPUs (AMD EPYC), summing to 50 s.", "Its runs, timed or not, include those on the perfect crystal, and any on an element, but not those behind its hull of competing phases."]}}